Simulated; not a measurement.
{"formula": "Tl2PaSnSe4", "space_group": "P2/m", "property": "relaxed structure and formation energy", "method": {"name": "r²SCAN+rVV10", "program": "dft", "known_error": "On compounds of Pa to Cm in our tests, with or without rVV10, it missed over 50 measured formation enthalpies by 0.07 to 0.08 eV per atom and 147 volumes by 2.2% on average. Its competing phases and elements may have used any of our builds. Put on one zero, their energies agreed within 0.13 meV per atom in nine of ten, but about one magnetic run in fifty ended in another state."}, "notes": ["A learned potential took the relaxation's first steps, and DFT finished it. No distortion of lower symmetry was looked for, except any that an order of spins or orbitals brings, so the crystal may be unstable against one.", "In our tests the cohesive energies of Th to Cm missed by up to 1 eV per atom.", "Without spin–orbit coupling, which lowers free atoms of Tl, Pb, Bi and Po, the cohesive energy is too high.", "A label such as Tl1 counts that element's sites, in the structure's order.", "A partly filled 5f shell has several states in r²SCAN, and a calculation can end in one that is up to 0.1 eV per atom above the lowest, with another gap and another ranking of the magnetic orders.", "The moments on protactinium are the spins alone, without the orbital moment, which opposes the spin and is usually as large or larger. The real moments on protactinium, and their order, may be quite different, or they may vanish.", "Protactinium has no stable isotope, so this crystal is radioactive.", "r²SCAN+rVV10 can choose the wrong magnetic order, or give one to a crystal that really has none."], "values": {"formation_energy_eV_per_atom": -0.913, "cohesive_energy_eV_per_atom": 4.14, "band_gap_eV": 0.59, "gap_is_direct": true, "least_direct_gap_eV": 0.59, "density_g_per_cm3": 7.46, "volume_Å3_per_atom": 29.91, "magnetic_order": "antiferromagnetic", "kind_of_order_is_decided_in_this_method": true, "net_moment_μB_per_formula_unit": 0.0, "dimensions_of_bonding": 3, "is_polar": false, "nearest_neighbours_Å": {"Pa–Se": 2.83, "Sn–Se": 2.98, "Tl–Se": 3.24}, "neighbours": {"Tl1": "6 Se (2 at 3.24 and 4 at 3.26 Å) [TlSe₆ octahedron, angles 79 to 101°]", "Tl2": "6 Se (4 at 3.34 and 2 at 3.37 Å) [TlSe₆ octahedron, angles 79 to 101°]", "Pa": "6 Se (2 at 2.83 and 4 at 2.90 Å) [PaSe₆ octahedron, angles 86 to 94°]", "Sn": "6 Se (2 at 2.98 and 4 at 2.99 Å) [SnSe₆ octahedron, angles 84 to 96°]", "Se1": "2 Pa at 2.90 Å, 1 Sn at 2.98 Å and 3 Tl (1 at 3.24 and 2 at 3.34 Å)", "Se2": "1 Pa at 2.83 Å, 2 Sn at 2.99 Å and 3 Tl (2 at 3.26 and 1 at 3.37 Å)"}}, "structure": {"cell": {"a": 7.454, "b": 4.264, "c": 7.897, "beta": 107.59}, "sites": [["Tl", "1a", 0, 0, 0], ["Tl", "1e", 0.5, 0.5, 0], ["Pa", "1f", 0, 0.5, 0.5], ["Sn", "1g", 0.5, 0, 0.5], ["Se", "2m", 0.2266, 0, 0.7088], ["Se", "2n", 0.2479, 0.5, 0.2895]], "relaxed_in": "r²SCAN+rVV10", "before_relaxation": {"source": "a calculated one from the Alexandria database", "space_group": "P2/m", "cell": {"a": 7.54, "b": 4.255, "c": 8.008, "beta": 107.13}, "sites": [["Tl", "1a", 0, 0, 0], ["Tl", "1e", 0.5, 0.5, 0], ["Pa", "1f", 0, 0.5, 0.5], ["Sn", "1g", 0.5, 0, 0.5], ["Se", "2m", 0.2225, 0, 0.7046], ["Se", "2n", 0.2458, 0.5, 0.2923]]}}, "notes_on_the_results": {"notes": ["Through its 6 Se, Tl1 shares edges with 6 Tl, 4 Pa and 2 Sn, and corners with 6 Sn. Through its 6 Se, Tl2 shares edges with 6 Tl, 2 Pa and 4 Sn, and corners with 6 Pa. Through its 6 Se, Pa shares edges with 6 Tl, 2 Pa and 4 Sn, and corners with 6 Tl. Through its 6 Se, Sn shares edges with 6 Tl, 4 Pa and 2 Sn, and corners with 6 Tl.", "The formation energy is relative to hcp Tl, tetragonal Pa, grey Sn and trigonal Se.", "No energy above the hull was calculated in this method.", "Its gap is called direct or indirect in the zone of the magnetic cell, which is twice as large as the crystal's primitive cell and folds its bands. r²SCAN puts the filled 5f levels of protactinium too high and the empty ones too low, so the real gap may be much wider than r²SCAN's. The calculation leaves out spin–orbit coupling, which may narrow or close its gap. In our tests on 202 insulators with thallium, it took 0.15 eV off the gap in the median, and up to 1.0.", "The f electrons can settle in several states here, and a plain start needn't reach the lowest. So after a first relaxation and search of the magnetic orders, the DFT code searched for it, on coarse settings and with no symmetry imposed. The r²SCAN+rVV10 structure and order were then found again, starting from that search's orbitals. A lower state may still exist, as in a larger cell. Each search of the orbitals was also tried with a negligible U, of 10⁻⁶ eV, which can change where it ends. The crystal isn't compared with competing phases, since their orbitals weren't searched in that way. The ground state wasn't run with spin–orbit coupling, since such a run can't be started from chosen orbitals here."]}, "run_times": {"relaxation_and_ground_state": ["The learned potential PET-MAD, first guess at the structure, which DFT may not use (8 atoms): 11 s on 4 vCPUs (AMD EPYC).", "r²SCAN+rVV10 single point, 2 runs (8 atoms): 16 s (140 k-points, light settings) and 30 s (36 k-points, spin-polarised) on 4 vCPUs (Intel Xeon).", "r²SCAN+rVV10 single point, 15 runs (spin-polarised, light settings): from 10 s (8 atoms, 144 k-points) to 34 s (32 atoms, 36 k-points) on 16 vCPUs, summing to 4.2 min.", "r²SCAN+rVV10 relaxation, 4 runs (spin-polarised): from 36 s (8 atoms, 168 k-points, 6 steps) to 80 s (8 atoms, 384 k-points, 4 steps) on 16 vCPUs (Intel Xeon), summing to 4.2 min.", "r²SCAN+rVV10 search for the lowest filling of the orbitals, 2 runs (8 atoms, 12 k-points, spin-polarised, light settings): 12 s to 2.3 min each on 8 vCPUs (Intel Xeon).", "r²SCAN+rVV10 search for the lowest filling of the orbitals, 4 runs (spin-polarised, light settings): from 80 s to 3.4 min (both of those: 8 atoms, 12 k-points) on 4 vCPUs (Intel Xeon), summing to 11 min.", "r²SCAN+rVV10 single point (8 atoms, 80 k-points, spin-polarised): 60 s on 8 vCPUs (Intel Xeon).", "r²SCAN+rVV10 single point, 17 runs: from 31 s (8 atoms, 54 k-points, light settings) to 3.1 min (16 atoms, 48 k-points, spin-polarised) on 4 vCPUs (Intel Xeon), summing to 22 min.", "r²SCAN+rVV10 relaxation, 3 runs (8 atoms, spin-polarised): from 3.6 min to 10 min (both of those: 168 k-points, 4 steps) on 4 vCPUs (Intel Xeon), summing to 23 min.", "r²SCAN+rVV10 relaxation (16 atoms, 84 k-points, spin-polarised, 2 steps): 3.6 min on 16 vCPUs (Intel Xeon).", "r²SCAN+rVV10 single point with band energies (16 atoms, 84 k-points, bands at 108 k-points, spin-polarised): 5.4 min on 16 vCPUs (Intel Xeon).", "r²SCAN+rVV10 single point with band energies, 2 runs (16 atoms, 84 k-points, spin-polarised): 5.0 min (bands at 45 k-points) and 11 min (bands at 58 k-points) on 4 vCPUs (Intel Xeon).", "Together these used 10 vCPU-hours."]}}